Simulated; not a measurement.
{"formula": "CoCr2O4", "space_group": "Fd-3m", "property": "relaxed structure and ground state", "method": {"name": "rVV10", "program": "VASP 6.6.1", "in_general": "The crystal is relaxed with density functional theory in VASP, a plane-wave PAW code, using rVV10, a nonlocal van der Waals functional, with spin. DFT starts from a learned potential's guess (PET-MAD or PET-OMat) where that lies near the starting structure, and from the starting structure too where the guess goes far. A few collinear magnetic orders are tried wherever a moment survives, and the relaxation keeps the starting symmetry unless such an order lowers it. All this is at 0 K, for perfectly ordered crystals, without zero-point energy, spin–orbit coupling or a Hubbard U. VASP gives the energies, forces and stresses, and our own optimiser moves the atoms and the cell, with the stress corrected for the finite cutoff.", "caveats": ["This functional's exchange is a GGA's, which makes a magnetic insulator's gap far too narrow, or closes it. In our test rev-vdW-DF2 gave NiCl₂ 1.0 eV, where HSE06 gave 4.2."]}, "notes": ["This functional's exchange is a GGA's, which makes a magnetic insulator's gap far too narrow, or closes it. In our test rev-vdW-DF2 gave NiCl₂ 1.0 eV, where HSE06 gave 4.2."], "values": {"volume_Å3_per_atom": 10.51, "density_g_per_cm3": 5.12, "formation_energy_eV_per_atom": -1.85, "band_gap_eV": 0.63, "least_direct_gap_eV": 0.7, "magnetic_order": "ferrimagnetic", "net_spin_moment_μB_per_formula_unit": 0.0, "largest_atomic_spin_moment_μB": 2.31}, "structure": {"origin_choice": 2, "cell": {"a": 8.381}, "sites": [["Co", "8a", 0.125, 0.125, 0.125], ["Cr", "16d", 0.5, 0.5, 0.5], ["O", "32e", 0.2608, 0.2608, 0.2608]], "relaxed_in": "rVV10", "starting_structure": "a measured one from the Crystallography Open Database", "before_relaxation": {"space_group": "Fd-3m", "origin_choice": 2, "cell": {"a": 8.335}, "sites": [["Co", "8a", 0.125, 0.125, 0.125], ["Cr", "16d", 0.5, 0.5, 0.5], ["O", "32e", 0.261, 0.261, 0.261]]}}, "measured": ["Measured at an unlisted temperature: a = 8.335 Å (Polyhedron, 1986; COD 9013147). The relaxed volume is 1.7% larger. In the measured cell, the relaxed fractional coordinates put every atom within 0.01 Å of its measured place."], "notes_on_the_results": {"notes": ["Relaxed CoCr₂O₄: space group Fd-3m, 14 atoms in the primitive cell, 10.51 Å³ per atom, 5.12 g/cm³", "Neighbours: Co has 4 O at 1.97 Å [CoO₄ tetrahedron]. Cr has 6 O at 2.01 Å [CrO₆ octahedron, angles 85 to 95°]. O has 1 Co at 1.97 Å and 3 Cr at 2.01 Å. The shortest Cr–Cr distance is 2.96 Å, Co–Cr 3.47 Å and Co–Co 3.63 Å.", "Formation energy: −1.850 eV per atom, from ferromagnetic hcp Co (space group P6_3/mmc), antiferromagnetic bcc Cr (space group Im-3m) and O₂ molecules.", "Magnetism: undecided, since the lowest states are too close to rank with confidence. One has a net moment of 3.0 μB per formula unit, and the results here are for another, which is ferrimagnetic, with no net moment. Spins are opposed in half of the Cr–Cr pairs at 2.96 Å and in 3/4 of the Co–Cr pairs at 3.47 Å. The moments within atomic spheres, whose radii are about 0.4 of each atom's shortest bond and so grow with it, are Co 2.23; Cr 2.31 and −2.27; O 0.05 μB.", "This is the lowest state found from 12 collinear starts. On the structure relaxed from parallel spins, rougher runs with fewer k-points give the states these energies in meV per Co or Cr atom, by the share of pairs that are opposed: this order (half of Cr–Cr at 2.98 Å, 3/4 of Co–Cr at 3.50 Å and none of Co–Co at 3.65 Å), −136; Co opposed to Cr (none of Cr–Cr at 2.98 Å, all of Co–Cr at 3.50 Å and none of Co–Co at 3.65 Å), −136; 7/12 of Cr–Cr at 2.98 Å, 5/8 of Co–Cr at 3.50 Å and 1/4 of Co–Co at 3.65 Å, −127; parallel, 0. With each relaxed and with the full k-points, this state lies 147 meV per Co or Cr atom below parallel spins. The list leaves out further states, from −120 up.", "This order strains the crystal by up to 1.4% and shifts atoms by up to 0.01 Å, which is averaged out in the structure above.", "Band gap (rVV10): 0.63 eV, indirect, from a point near k = (0.78, 0.41, 0.11) to X. Both edges belong to the spin of the negative moments. The least direct gap within one spin is 0.70 eV, at X. Here k is in the reciprocal axes of the conventional cell."]}, "run_times": {"this_calculation": ["VASP, rVV10 single point, 14 runs (14 atoms): from 42 s (4×4×4 k-mesh, light settings) to 2.9 min (5×5×5 k-mesh, spin-polarised) on 16 vCPUs, summing to 22 min.", "VASP, rVV10 single point, 3 runs (28 atoms, 32 k-points, spin-polarised, light settings): 4.3 to 6.1 min each on 32 vCPUs, summing to 16 min.", "The learned potential PET-OMat, finite-difference Hessian to precondition DFT's relaxation, 4 runs: from 5 s (14 atoms) to 9 s (28 atoms) on 4 vCPUs (AMD EPYC), summing to 26 s.", "VASP, rVV10 relaxation, 3 runs (14 atoms, 4×4×4 k-mesh, spin-polarised): from 3.5 min (3 steps) to 5.7 min (4 steps) on 16 vCPUs (Intel Xeon), summing to 13 min.", "VASP, rVV10 relaxation (28 atoms, 32 k-points, spin-polarised, 6 steps): 30 min on 32 vCPUs (AMD EPYC).", "VASP, rVV10 single point with band energies (14 atoms, 5×5×5 k-mesh, bands at 144 k-points, spin-polarised): 15 min on 16 vCPUs (AMD EPYC).", "Together these used 38 vCPU-hours."]}}